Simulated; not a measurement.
{"material": "amorphous As₁₄Ge₁₁Se₄₈Te₂₇", "family": "selector and phase-change alloys", "design": {"base": "Se", "second": "Ge", "second_percent": 11, "third": "As", "third_percent": 14, "fourth": "Te", "fourth_percent": 27}, "nominal_atomic_percent": {"As": 14.0, "Ge": 11.0, "Se": 48.0, "Te": 27.0}, "method": "One cell of this glass, which learned potentials quenched from the melt and DFT then relaxed. One cell's values scatter about the glass's. The melts were cooled under a load, which was chosen to bring six trial glasses near their measured densities. So fast a quench leaves more disorder than a real glass has, and the composition may really crystallise or unmix. VASP then calculated the cells in r²SCAN+rVV10 at one k-point, without spin. A cell counts as relaxed if no force is over 0.15 eV/Å. A learned potential proposes how the ions follow a strain or a field, and directions in which it slides are pinned. That can leave one cell's modulus a fifth too high. The moduli are Voigt's averages, an upper bound. Neighbours are counted within 0.4 Å of the sum of their covalent radii but not across four-membered rings, and their means are over the atoms. The mean bond length averages each kind of bond's median. The formation energy is from the elements' crystals and molecules, whose runs had their own cutoff and k-meshes, with no correction. The electrons' responses are plain r²SCAN's. The spectrum is of independent electrons on a finer mesh, with the empty bands raised by HSE06's shift. Tauc's line is fitted where α is 100,000 to 400,000 per cm. The index is at 1550 nm, from that spectrum alone. The index leaves out the defects' absorption, below the Tauc gap or under 0.25 eV in r²SCAN. A nearly gapless cell's index can be a fifth from the others'.", "check_against_measurements": {"summary": "Against measurements on chalcogenide films and glasses, this method's mean error, and its root-mean-square error in a change, were: density 3% low and 4% (32 cases, and 1 with no value); Young's modulus 14% low and 20% (32 cases); index 7% high and 11% (18 cases); dielectric constant κ 4% high and 24% (8 cases, and 2 with no value); Tauc gap 22% low and 29% (27 cases). Over amorphous materials of all sorts, they were 1% high and 2% for 50 bond lengths, and 1% high and 13% for 53 coordination numbers. Between like materials the Tauc gap did no better than predicting no change. There were too few cases to judge dielectric constant κ. No formation energy or thermal conductivity was compared.", "properties": {"density": {"bar": "met", "least_change_taken_as_resolved": "10%"}, "Young's modulus": {"bar": "missed, with an error in a change of 20%, against a bar of 13% and 44% for predicting no change", "least_change_taken_as_resolved": "22%"}, "refractive index": {"bar": "missed, with an error in a change of 11%, against a bar of 3.5% and 22% for predicting no change", "least_change_taken_as_resolved": "13%"}, "mean bond length": {"bar": "missed, with an error in a change of 2.7% among films, against a bar of 2% and 22% for predicting no change", "least_change_taken_as_resolved": "4%"}, "mean coordination number": {"bar": "missed, with an error in a change of 13% (15% among films), against a bar of 10% and 69% for predicting no change", "least_change_taken_as_resolved": "17%"}}, "failed": {"Tauc gap, between like materials": "an error in a change of 29%, against a bar of 9% and 24% for predicting no change"}}, "atoms_in_the_cell": {"As": 14, "Ge": 11, "Se": 48, "Te": 27}, "density_g_per_cm3": 4.724, "youngs_modulus_gpa": 15.711, "mean_coordination": 2.34, "mean_bond_length_angstrom": 2.486, "formation_energy_ev_per_atom": -0.048, "static_dielectric_constant": 13.206, "refractive_index": 3.058, "tauc_gap_ev": 1.248, "bulk_modulus_gpa": 12.445, "shear_modulus_gpa": 6.091, "electronic_dielectric_constant": 9.312, "hse06_gap_between_levels_at_gamma_ev": 0.605, "failures": [], "structure_from_the_learned_potential": {"cubic_cell_side_angstrom": 14.648, "positions_angstrom": {"As": [[5.271, 8.05, 5.249], [0.083, 12.78, 12.798], [9.608, 2.427, 5.028], [12.213, 5.749, 2.727], [11.424, 13.799, 6.159], [6.327, 11.384, 6.587], [13.15, 10.09, 13.538], [12.959, 8.856, 5.086], [10.435, 3.467, 8.325], [2.306, 3.597, 4.537], [13.845, 6.715, 12.62], [5.972, 3.034, 10.027], [4.315, 5.291, 11.931], [8.006, 8.929, 7.703]], "Ge": [[8.807, 14.245, 2.602], [7.524, 13.618, 12.211], [5.54, 7.202, 1.793], [13.097, 1.071, 8.274], [11.602, 4.349, 11.405], [8.908, 1.25, 14.528], [13.517, 0.869, 11.8], [10.831, 11.581, 3.991], [4.626, 14.416, 10.206], [9.737, 4.122, 1.819], [3.672, 3.883, 1.709]], "Se": [[3.301, 2.212, 0.016], [12.166, 2.484, 12.829], [1.912, 8.054, 5.152], [7.049, 0.327, 1.125], [8.812, 3.612, 14.354], [8.404, 8.004, 9.833], [14.246, 10.818, 5.75], [13.135, 4.946, 9.781], [3.63, 8.639, 2.197], [1.839, 5.077, 2.576], [10.04, 6.454, 1.931], [7.902, 12.206, 14.047], [8.562, 0.194, 4.894], [6.337, 7.227, 7.242], [0.747, 5.118, 13.641], [0.57, 0.418, 13.412], [5.159, 5.243, 0.478], [11.45, 5.566, 5.0], [12.227, 13.498, 3.867], [5.063, 5.218, 9.635], [6.672, 9.951, 4.674], [9.886, 8.211, 6.462], [4.447, 2.866, 3.682], [10.609, 11.499, 6.351], [11.817, 9.63, 3.077], [2.926, 12.797, 10.439], [3.395, 4.959, 6.212], [9.414, 4.171, 10.387], [11.967, 3.409, 2.102], [7.7, 12.384, 10.222], [10.864, 1.178, 9.028], [3.828, 1.918, 9.556], [9.154, 0.683, 12.247], [13.927, 11.911, 0.252], [0.117, 1.487, 9.881], [0.023, 7.705, 3.811], [5.38, 14.602, 12.444], [6.447, 13.87, 8.73], [8.14, 3.376, 3.402], [5.77, 3.41, 12.383], [10.63, 0.446, 1.329], [5.121, 12.864, 5.044], [12.608, 13.331, 11.688], [11.598, 5.923, 13.165], [8.389, 3.113, 7.019], [6.391, 6.448, 3.861], [13.354, 13.468, 7.61], [8.836, 11.867, 2.715]], "Te": [[2.396, 1.005, 6.631], [1.663, 4.576, 8.05], [13.62, 2.179, 5.971], [1.948, 3.989, 11.703], [9.183, 10.514, 12.568], [1.412, 9.494, 11.435], [7.259, 8.565, 0.379], [0.456, 8.642, 7.842], [4.683, 10.893, 1.767], [1.208, 13.901, 4.833], [0.844, 0.26, 2.322], [3.701, 11.393, 13.842], [2.612, 12.025, 8.018], [1.971, 10.646, 4.742], [10.795, 9.491, 14.516], [11.364, 8.914, 10.139], [1.805, 7.081, 9.765], [3.745, 8.754, 13.062], [4.439, 9.977, 7.965], [3.37, 0.012, 1.27], [5.98, 8.691, 11.131], [11.489, 6.925, 8.278], [14.149, 8.086, 0.228], [13.751, 4.925, 6.11], [13.819, 10.315, 9.643], [7.256, 6.918, 12.851], [5.144, 0.447, 6.225]]}}, "structure_relaxed_by_dft": {"cubic_cell_side_angstrom": 14.725, "positions_angstrom": {"As": [[5.278, 8.052, 5.27], [14.692, 12.803, 12.866], [9.652, 2.415, 5.044], [12.266, 5.819, 2.878], [11.418, 13.861, 6.241], [6.442, 11.542, 6.508], [13.051, 10.208, 13.579], [12.998, 9.217, 5.214], [10.555, 3.47, 8.35], [2.472, 3.784, 4.679], [14.097, 6.665, 12.571], [6.1, 3.08, 10.089], [4.411, 5.206, 12.143], [7.939, 8.917, 7.614]], "Ge": [[8.835, 14.374, 2.582], [7.563, 13.736, 12.223], [5.583, 7.122, 1.806], [13.141, 1.024, 8.348], [11.781, 4.405, 11.417], [8.887, 1.366, 14.6], [13.622, 0.908, 11.829], [10.863, 11.684, 3.94], [4.676, 14.493, 10.146], [9.793, 4.191, 1.86], [3.763, 3.877, 1.767]], "Se": [[3.235, 2.256, 0.06], [12.329, 2.561, 12.88], [1.823, 8.245, 5.475], [7.061, 0.382, 1.114], [8.905, 3.741, 14.446], [8.406, 7.988, 9.799], [14.393, 11.062, 5.74], [13.252, 4.891, 9.686], [3.616, 8.463, 2.299], [2.084, 5.268, 2.681], [10.114, 6.536, 2.054], [8.0, 12.346, 14.073], [8.558, 0.217, 4.882], [6.419, 7.104, 7.206], [0.821, 5.059, 13.717], [0.63, 0.354, 13.379], [5.377, 5.106, 0.549], [11.488, 5.422, 5.13], [12.213, 13.63, 3.923], [5.264, 5.327, 9.852], [6.752, 9.92, 4.695], [9.849, 8.317, 6.305], [4.474, 2.801, 3.734], [10.609, 11.554, 6.314], [11.988, 9.777, 3.049], [2.859, 12.965, 10.238], [3.696, 5.028, 6.358], [9.583, 4.318, 10.396], [12.045, 3.514, 2.138], [7.899, 12.522, 10.248], [10.934, 1.206, 9.166], [3.943, 1.985, 9.574], [9.015, 0.896, 12.284], [13.789, 12.032, 0.246], [0.109, 1.563, 9.893], [14.649, 7.666, 4.253], [5.316, 14.476, 12.428], [6.539, 13.945, 8.732], [8.185, 3.383, 3.405], [5.876, 3.302, 12.465], [10.638, 0.549, 1.302], [5.128, 13.02, 5.074], [12.674, 13.46, 11.646], [11.848, 6.006, 13.175], [8.481, 3.072, 7.076], [6.49, 6.491, 3.898], [13.309, 13.465, 7.723], [8.861, 11.982, 2.681]], "Te": [[2.396, 1.037, 6.664], [1.803, 4.856, 8.068], [13.67, 2.016, 6.0], [2.07, 3.915, 11.81], [9.121, 10.484, 12.663], [1.349, 9.825, 11.295], [7.243, 8.585, 0.424], [14.699, 7.556, 8.422], [4.738, 10.724, 1.974], [1.326, 14.0, 4.808], [0.771, 0.315, 2.353], [3.576, 11.365, 14.246], [2.613, 12.031, 7.875], [1.937, 10.64, 4.594], [10.768, 9.489, 14.587], [10.858, 8.84, 10.022], [2.219, 7.486, 9.99], [3.651, 8.804, 13.233], [4.583, 10.158, 7.894], [3.299, 0.047, 1.292], [5.767, 8.785, 11.397], [11.383, 7.022, 7.992], [14.449, 8.258, 14.645], [13.858, 4.759, 6.029], [13.894, 10.016, 9.551], [7.275, 6.997, 12.925], [5.145, 0.498, 6.344]]}}, "run_times": ["melt and quench on a learned NEP in LAMMPS, and an anneal on PET-MAD-S 1.6, 6 runs (100 atoms): 974 to 1,105 s each on 4 vCPUs (AMD EPYC).", "r²SCAN+rVV10 relaxation in VASP, 6 runs (100 atoms): 629 to 2,132 s each on 16 vCPUs (AMD EPYC, Intel Xeon).", "r²SCAN response to a field in VASP, 3 runs (100 atoms): 1,983 to 5,056 s each on 16 vCPUs (AMD EPYC).", "r²SCAN+rVV10 force constants in VASP, with no result: 465 s on 16 vCPUs (AMD EPYC).", "r²SCAN+rVV10 elastic constants in VASP, 6 runs (100 atoms): 833 to 1,769 s each on 16 vCPUs (AMD EPYC, Intel Xeon).", "HSE06 levels in VASP, 4 runs (100 atoms): 216 to 298 s each on 16 vCPUs (AMD EPYC).", "r²SCAN optical spectrum in VASP, 4 runs (100 atoms): 545 to 946 s each on 16 vCPUs (AMD EPYC, Intel Xeon).", "r²SCAN+rVV10 force constants in VASP, 2 runs (100 atoms): 498 to 715 s each on 16 vCPUs (AMD EPYC, Intel Xeon).", "r²SCAN response to a field in VASP, with no result: 107 s on 16 vCPUs (AMD EPYC)."]}